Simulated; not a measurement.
{"material": "A free film of polar orthorhombic (Pca2₁) ZrO2 with (011) faces, 10 layers of cations thick, at its crystal's own lattice, bare", "series": ["A free film of polar orthorhombic (Pca2₁) ZrO2 with (011) faces, at its crystal's own lattice, bare. What changes is the thickness.", "A free film of a compound in the phase polar orthorhombic (Pca2₁) with (011) faces, 10 layers of cations thick, at its crystal's own lattice, bare. What changes is the compound.", "A free film of ZrO2 with faces that come from the fluorite cube's {110}, 10 layers of cations thick, at its crystal's own lattice, bare. What changes is the phase and its face."], "method": "Plane-wave PAW DFT in VASP 6.6.1, with static nuclei and a 600 eV cutoff, on a neutral periodic film of Zr20O40 with 14 Å of vacuum and a dipole correction. It was cut from the crystal's r²SCAN+rVV10 structure (indexed on a cell of 5.273, 5.062 and 5.085 Å at 90.0°, 90.0° and 90.0°), with a face of 5.273 × 7.175 Å at 90.0°. Energies are on a 2×1 k-mesh that is shifted off Γ. Levels are on a 2×2 one with Γ, which can miss a band's edge, and so are HSE06's energies, as differences from r²SCAN+rVV10's. One-shot HSE06 is HSE06's energy and levels on r²SCAN+rVV10's orbitals, without self-consistency. There is no vibrational energy, substrate or electrode. The learned potential PET-MAD, with an electrostatic term of ours, relaxed 474 arrangements of a face on 1 cut between the layers of cations, with the inside held, and then 44 whole films. It also relaxed 5 starts made from the forms that like films take at another thickness or strain, in a smaller cell or in a like compound. This film comes from such a start. With steps from PET-MAD, r²SCAN+rVV10 relaxed 4 structures, and this is the lowest that keeps the phase. The others ended -2.30, -2.30 and -2.30 eV from it. One that only DFT keeps may have little or no barrier against leaving its phase. No larger cell was searched, and no other phase unless this film or a like one fell into it. Every atom was free, with no symmetry. The other functionals' values are single points on that structure and on its crystal's. By our own marks, a film keeps its phase if at most a twentieth of its middle layers' bonds break, as few are new, and as vectors they lie within 0.35 Å of the crystal's on average. A bond that moves by over 1.2 Å counts as broken.", "known_errors": ["r²SCAN+rVV10's bare surface energies, as means over Wulff shapes, against 17 measured on oxides, nearly all by calorimetry on powders: 28% off on average (our mark is 25%), and 7 are too large in size; the changes between them are 79% off (mark 50%), and 37 of 49 go the right way. This missed our marks. The measurements disagree too: monoclinic ZrO2 has 3.45 J/m² by its heat of solution (Radha et al., 2009), and 1.93 by that of adsorbing water (Drazin and Castro, 2015).", "r²SCAN+rVV10's shifts of the outer atoms, against 18 from diffraction on TiO2, Al2O3, MgO and ZnO: 64% off on average (our mark is 40%), and 12 are too large in size; 16 of 18 have the right sign. This missed our marks.", "The crystals' ionisation energies in HSE06, one-shot or self-consistent, against 9 from photoemission on oxides and GaN: 7% off on average (our mark is 10%), and 3 are too large in size; the changes between them are 71% off (mark 50%), and 24 of 27 go the right way. This missed our marks.", "A search with twice the effort, from another seed, found a lower form, by over 0.02 J/m², in 0 of 40 bare films that keep their phase. The largest gain was 0.00 J/m², or 0% of their mean surface energy.", "The records give the forms so found, but a film with no such start may have missed as much.", "In PBEsol, Quantum ESPRESSO's energies for each area differ from VASP's by 1.1% on average, in 82 of our bare films.", "On average over the 319 of our bare ZrO2 films that had both, one-shot HSE06 differs from self-consistent HSE06 by 0.2% in the energy for each area, +0.05 eV (+0.6%) in the ionisation energy and +0.12 eV (+2.4%) in the gap."], "doubts": ["Some of these results are doubtful; see the notes after them."], "thickness_at_the_crystal's_density_nm": 1.79, "r²SCAN+rVV10_phase": "Of the 81 bonds that its middle has as cut, it has broken 0, and it has made 1 new. As vectors they lie 0.18 Å from the crystal's. The coordination there is 6.4. So it keeps its phase. It is only metastable, as another film that was found lies 2.30 eV a cell (115 meV per cation) lower in r²SCAN+rVV10, at the same lattice. Of the 81 bonds that that one's middle has as cut, it has broken 8, and it has made 8 new. As vectors they lie 0.62 Å from the crystal's. The coordination there is 6.3. So it has left its phase, as it was cut. Of the compound's crystals that we calculated, each turned and strained to fit, the nearest to its middle is tetragonal (P4₂/nmc), with the atoms a root-mean-square 0.21 Å off, and the next is cubic P-43m (the rhombohedral R3m phase before any strain), at 0.30 Å. That is no close fit.", "energies": {"about": "The film's energy over that of its crystal, for the area of its two faces, so it's their mean.", "excess_energy_J_per_m2": {"r²SCAN+rVV10": 2.106, "r²SCAN": 1.854, "PBEsol": 1.751, "LDA": 2.002, "one-shot HSE06": 1.726, "spread_as_percent_of_the_main_value": 18}, "the_compound's_usual_phase": "monoclinic (P2₁/c)", "the_film's_energy_over_that_phase's_crystal_meV_per_cation": {"r²SCAN+rVV10": 532.1, "r²SCAN": 487.7, "PBEsol": 465.9, "LDA": 512.7, "one-shot HSE06": 470.0}, "its_own_crystal's_part_of_that_meV_per_cation": {"r²SCAN+rVV10": 34.8, "r²SCAN": 50.0, "PBEsol": 52.3, "LDA": 40.1, "one-shot HSE06": 62.4}}, "r²SCAN+rVV10_stress": {"about": "The film's stress beyond its crystal's, as the mean of its two faces. It's positive where a face would shrink, and x is along the cell's first axis.", "excess_stress_N_per_m": {"xx": -2.05, "yy": 2.47, "xy": 1.51}}, "r²SCAN+rVV10_polarisation": {"the_crystal's_bound_charge_by_formal_charges": "0.91 e on each face of the cell (39 μC/cm²), positive on the bottom", "cations'_mean_shift_against_the_anions_along_x_y_and_the_normal_A": {"in_the_crystal": [0.0, 0.205, -0.204], "in_the_film's_middle": [-0.006, 0.184, -0.057]}, "about_that_shift": "The film's is the crystal's, plus the mean change in each middle cation's offset from the centre of the 8 anions that are its nearest in the unstrained crystal.", "that_shift_in_the_middle_along_the_crystal's_as_percent_of_it": 59}, "levels_eV": {"the_top's_vacuum_over_the_bottom's": {"r²SCAN+rVV10": 1.93, "r²SCAN": 1.92, "PBEsol": 1.73, "LDA": 1.75}, "about_the_edges": "Against the vacuum beside each face. The film's own edges are its last filled and first empty levels, wherever in the film they lie. The crystal's edges are those of the bulk, placed by the mean potential at the middle layers' cations, so they leave out surface states and confinement.", "the_film's_own_edges": {"r²SCAN+rVV10": {"top": {"ionisation_energy": 6.26, "electron_affinity": 3.71}, "bottom": {"ionisation_energy": 4.33, "electron_affinity": 1.78}, "gap": 2.54}, "one-shot HSE06": {"top": {"ionisation_energy": 7.01, "electron_affinity": 3.27}, "bottom": {"ionisation_energy": 5.08, "electron_affinity": 1.34}, "gap": 3.73}}, "the_crystal's_edges": {"r²SCAN+rVV10": {"top": {"ionisation_energy": 7.37, "electron_affinity": 2.99}, "bottom": {"ionisation_energy": 5.44, "electron_affinity": 1.05}, "gap": 4.38}, "one-shot HSE06": {"top": {"ionisation_energy": 8.12, "electron_affinity": 2.51}, "bottom": {"ionisation_energy": 6.19, "electron_affinity": 0.58}, "gap": 5.61}}}, "r²SCAN+rVV10_structure": {"about": "Coordinations are Hoppe's effective ones, with their weighted bond lengths. An anion's charge is Bader's, with its hydrogens'. A face's anions are those down to 1.2 Å under its outer layer of cations.", "space_group_within_0.05_A": "P1", "its_cut_leaves_two_like_faces": false, "the_crystal": {"coordination": 6.8, "bond_A": 2.148, "bader_charge_e": 2.68, "anions": ["4 O on 3 cations at 2.12 Å, -1.33 e", "4 O on 4 cations at 2.19 Å, -1.35 e"]}, "layers_of_cations_from_the_top": {"coordination": [5.3, 6.1, 6.6, 6.3, 6.4, 6.4, 6.5, 6.6, 6.3, 4.5], "bond_A": [2.091, 2.132, 2.133, 2.129, 2.133, 2.133, 2.139, 2.137, 2.132, 2.04], "bader_charge_e": [2.62, 2.66, 2.68, 2.68, 2.68, 2.68, 2.68, 2.68, 2.65, 2.57]}, "spacings_between_them_A": [1.487, 2.003, 1.682, 1.875, 1.779, 1.835, 1.795, 1.764, 1.763], "their_changes_from_the_crystal's_percent": [-17.1, 11.7, -6.2, 4.5, -0.8, 2.3, 0.0, -1.6, -1.7], "each_face's_anions_and_any_foreign_ones_inside": {"top": ["2 O on 2 cations at 2.01 Å, -1.25 e", "3 O on 3 cations at 2.12 Å, -1.32 e"], "bottom": ["2 O on 2 cations at 2.01 Å, -1.26 e", "2 O on 3 cations at 2.17 Å, -1.34 e"]}, "cell_A": [[5.273, 0.0, 0.0], [0.0, 7.175, 0.0], [0.0, 0.0, 31.5]], "fractional_positions": {"O": "0.3973 0.4876 0.7777; 0.2745 0.0041 0.7635; 0.8603 0.3814 0.7590; 0.7443 0.9627 0.7573; 0.1451 0.7233 0.7177; 0.2371 0.2549 0.7048; 0.6407 0.6601 0.7042; 0.7238 0.2112 0.6956; 0.3488 0.9737 0.6577; 0.8619 0.9083 0.6500; 0.2804 0.5050 0.6464; 0.7811 0.4669 0.6407; 0.1564 0.2261 0.6005; 0.6536 0.1609 0.5908; 0.2348 0.7538 0.5883; 0.7314 0.7216 0.5842; 0.3671 0.4734 0.5451; 0.8670 0.4197 0.5332; 0.2999 0.0034 0.5306; 0.8006 0.9694 0.5277; 0.1577 0.7229 0.4886; 0.6521 0.6665 0.4745; 0.2336 0.2576 0.4744; 0.7371 0.2194 0.4698; 0.3763 0.9756 0.4318; 0.8854 0.9069 0.4180; 0.2891 0.5102 0.4167; 0.7945 0.4715 0.4114; 0.1936 0.2237 0.3669; 0.6707 0.1594 0.3665; 0.2548 0.7730 0.3599; 0.7556 0.7207 0.3506; 0.3786 0.4907 0.3214; 0.8878 0.3841 0.3072; 0.7542 0.9902 0.2978; 0.2548 0.0000 0.2957; 0.1884 0.6848 0.2536; 0.5546 0.3247 0.2494; 0.7136 0.7111 0.2451; 0.0148 0.1802 0.2223", "Zr": "0.4590 0.7449 0.7562; 0.5227 0.2378 0.7540; 0.0143 0.9994 0.7121; 0.9659 0.4742 0.7037; 0.4718 0.2476 0.6458; 0.5307 0.7358 0.6428; 0.9842 0.9800 0.5911; 0.0335 0.5005 0.5908; 0.4896 0.7468 0.5321; 0.5429 0.2327 0.5308; 0.0431 0.9967 0.4769; 0.9824 0.4866 0.4730; 0.4869 0.2524 0.4206; 0.5493 0.7394 0.4128; 0.0503 0.5130 0.3619; 0.9826 0.9876 0.3576; 0.4995 0.2332 0.3096; 0.4765 0.7465 0.2978; 0.9843 0.9296 0.2492; 0.8958 0.4315 0.2463"}}, "notes_on_the_results": {"doubts": ["By formal charges, the crystal's polarisation and any moved ions leave over 11 μC/cm² on each face. So its energy and stress include those of the field and the changed polarisation throughout it, and aren't its faces' own.", "Any faces with which it leaves its phase are passed over, so its faces needn't be those that it has at other thicknesses.", "No barrier towards the lower film was calculated, so this one may only rest on a shoulder on the way there."]}, "run_times": ["a crystal's r²SCAN+rVV10 relaxation in VASP, with steps from PET-MAD, 10 runs (12 to 24 atoms): 274 to 1,537 s each on 16 vCPUs (AMD EPYC, Intel Xeon).", "a search of the faces with the learned potential PET-MAD, 2 runs (60 atoms): 309 to 483 s each on 16 vCPUs (Intel Xeon).", "a film's r²SCAN+rVV10 relaxation in VASP, with steps from PET-MAD, 9 runs (60 atoms): 1,068 to 3,611 s each on 16 vCPUs (AMD EPYC, Intel Xeon).", "relaxations with the learned potential PET-MAD (60 atoms): 124 s on 8 vCPUs (AMD EPYC).", "a film's single points in VASP, in r²SCAN+rVV10, r²SCAN, PBEsol and the LDA, with Bader's charges by critic2 (60 atoms): 1,032 s on 16 vCPUs (AMD EPYC).", "a film's one-shot HSE06 single point in VASP, after one in r²SCAN+rVV10 (60 atoms): 1,045 s on 16 vCPUs (AMD EPYC).", "a crystal's single points in VASP, in r²SCAN+rVV10, r²SCAN, PBEsol and the LDA, with Bader's charges by critic2 (12 atoms): 174 s on 8 vCPUs (AMD EPYC).", "a crystal's one-shot HSE06 single point in VASP, after one in r²SCAN+rVV10, 3 runs (12 atoms): 171 to 197 s each on 8 vCPUs (AMD EPYC).", "a crystal's single points in VASP, in r²SCAN+rVV10, r²SCAN, PBEsol and the LDA, with Bader's charges by critic2, 2 runs (12 atoms): 179 to 240 s each on 16 vCPUs (AMD EPYC).", "a crystal's r²SCAN+rVV10 relaxation in VASP, with steps from PET-MAD, 2 runs (12 atoms): 330 to 446 s each on 8 vCPUs (Intel Xeon)."]}